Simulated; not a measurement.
{"formula": "Ca2BiZnO5", "space_group": "Cmc2_1", "property": "phonon spectrum", "method": {"name": "harmonic phonons by finite displacements in r²SCAN", "program": "The DFT code for the forces and phonopy 4.13 for the dynamical matrices, with our own scripts for the force constants, their interpolation and the sums", "known_error": "In our tests of r²SCAN on magnetic insulators, mostly with a U, the highest optical frequency at Γ, without any longitudinal shift, was typically 1% from the measured one and at worst 35% (17 crystals), and the entropy, which lacks the spins' part, up to 22% too low (4). Those tests had phonopy's usual interpolation, and not this one, which hasn't been tested against measurement. It's least sure for the softest sound waves, which it can make too stiff or too soft, and so for the displacements, above all in layers, chains or molecules."}, "notes": ["The force constants are from frozen waves at 6 distinct wavevectors, on a superlattice that is at least 6 Å across.", "On a superlattice under 10 Å across the displacements may be off by 5% or more, since it has few of the long waves on which they rest.", "The sums over the modes are given whether or not the crystal survives to each temperature, and leave out anharmonicity, thermal expansion and the spins' part.", "An instability between the calculated wavevectors could be missed, as could a weak one to a uniform strain.", "The Debye temperature is that of a Debye spectrum with the same mean frequency, and can lie far from the usual one, which rests on the sound waves.", "Wavevectors q are in the reciprocal axes of the conventional cell. After ≡ comes the shortest equivalent one.", "The vibrations are calculated without spin–orbit coupling, which can shift them with such heavy atoms.", "The remaining notes are on the crystal's structure and ground state.", "The gap of an oxide of Zn, Cd, In or tetravalent Sn in r²SCAN is often half the real one.", "r²SCAN can choose the wrong magnetic order, or give one to a crystal that really has none."], "caution": "Some of these results are doubtful; see the notes after them.", "values": {"has_imaginary_modes": false, "highest_frequency_cm-1": 562, "optical_frequencies_at_gamma_cm-1": [37, 39, 70, 95, 96, 98, 107, 116, 122, 127, 128, 132, 137, 143, 161, 187, 197, 200, 210, 236, 236, 237, 251, 255, 255, 262, 267, 292, 303, 308, 309, 310, 322, 333, 341, 345, 349, 354, 372, 374, 405, 442, 444, 450, 450, 464, 472, 506, 508, 554, 562], "frequencies_at_zone_boundary_cm-1": {"q = (0, 0, 1/2)": [32, 32, 35, 35, 70, 70, 78, 78, 107, 107, 116, 116, 129, 129, 132, 132, 149, 149, 189, 189, 214, 214, 231, 231, 247, 247, 255, 255, 265, 265, 306, 306, 308, 308, 318, 318, 329, 329, 355, 355, 362, 362, 395, 395, 440, 440, 450, 450, 470, 470, 507, 507, 559, 559], "q = (1, 0, 0) ≡ (0, 1, 0)": [44, 45, 57, 75, 77, 79, 88, 103, 107, 108, 109, 110, 125, 132, 135, 136, 161, 178, 199, 204, 206, 219, 223, 235, 242, 242, 254, 255, 256, 260, 273, 294, 300, 307, 308, 310, 333, 343, 349, 363, 364, 371, 404, 415, 432, 446, 449, 450, 465, 471, 502, 513, 541, 552], "q = (1, 0, 1/2) ≡ (0, 1, 1/2)": [45, 45, 60, 60, 77, 77, 87, 87, 108, 108, 123, 123, 127, 127, 141, 141, 170, 170, 203, 203, 215, 215, 220, 220, 243, 243, 255, 255, 261, 261, 281, 281, 307, 307, 309, 309, 334, 334, 361, 361, 370, 370, 405, 405, 442, 442, 449, 449, 467, 467, 506, 506, 548, 548], "q = (1/2, 1/2, 0)": [73, 76, 82, 82, 123, 125, 136, 136, 138, 142, 148, 152, 161, 165, 172, 176, 191, 191, 212, 213, 219, 229, 248, 256, 258, 262, 265, 266, 278, 294, 298, 298, 303, 313, 321, 324, 345, 347, 364, 368, 383, 386, 390, 405, 421, 437, 454, 463, 464, 464, 485, 489, 537, 541], "q = (1/2, 1/2, 1/2)": [74, 74, 84, 84, 121, 121, 137, 137, 138, 138, 149, 149, 160, 160, 176, 176, 194, 194, 210, 210, 226, 226, 251, 251, 259, 259, 267, 267, 289, 289, 298, 298, 317, 317, 326, 326, 342, 342, 362, 362, 373, 373, 401, 401, 432, 432, 458, 458, 465, 465, 487, 487, 539, 539]}, "dispersion_cm-1": {"(ζ, 0, 0)": {"ζ = 0": [0, 0, 0, 37, 39, 70, 95, 96, 98, 107, 116, 122, 127, 128, 132, 137, 143, 161, 187, 197, 200, 210, 236, 236, 237, 251, 255, 255, 262, 267, 292, 303, 308, 309, 310, 322, 333, 341, 345, 349, 354, 372, 374, 405, 442, 444, 450, 450, 464, 472, 506, 508, 554, 562], "ζ = 1/2*": [71, 75, 82, 85, 124, 127, 134, 135, 136, 138, 147, 157, 162, 167, 172, 177, 189, 192, 210, 215, 221, 224, 251, 257, 260, 260, 267, 268, 281, 282, 299, 302, 305, 311, 322, 325, 343, 350, 365, 369, 379, 387, 388, 400, 423, 439, 454, 462, 463, 464, 487, 488, 537, 541], "ζ = 1": [44, 45, 57, 75, 77, 79, 88, 103, 107, 108, 109, 110, 125, 132, 135, 136, 161, 178, 199, 204, 206, 219, 223, 235, 242, 242, 254, 255, 256, 260, 273, 294, 300, 307, 308, 310, 333, 343, 349, 363, 364, 371, 404, 415, 432, 446, 449, 450, 465, 471, 502, 513, 541, 552]}, "(0, ζ, 0)": {"ζ = 0": [0, 0, 0, 37, 39, 70, 95, 96, 98, 107, 116, 122, 127, 128, 132, 137, 143, 161, 187, 197, 200, 210, 236, 236, 237, 251, 255, 255, 262, 267, 292, 303, 308, 309, 310, 322, 333, 341, 345, 349, 354, 372, 374, 405, 442, 444, 450, 450, 464, 472, 506, 508, 554, 562], "ζ = 1/2*": [32, 33, 42, 57, 68, 73, 86, 98, 105, 107, 113, 119, 119, 134, 135, 137, 149, 173, 192, 198, 198, 212, 233, 235, 241, 244, 255, 255, 262, 270, 289, 291, 302, 308, 309, 320, 333, 343, 349, 356, 363, 371, 382, 412, 432, 444, 449, 450, 467, 474, 502, 510, 547, 557], "ζ = 1": [44, 45, 57, 75, 77, 79, 88, 103, 107, 108, 109, 110, 125, 132, 135, 136, 161, 178, 199, 204, 206, 219, 223, 235, 242, 242, 254, 255, 256, 260, 273, 294, 300, 307, 308, 310, 333, 343, 349, 363, 364, 371, 404, 415, 432, 446, 449, 450, 465, 471, 502, 513, 541, 552]}, "(0, 0, ζ)": {"ζ = 0": [0, 0, 0, 37, 39, 70, 95, 96, 98, 107, 116, 122, 127, 128, 132, 137, 143, 161, 187, 197, 200, 210, 236, 236, 237, 251, 255, 255, 262, 267, 292, 303, 308, 309, 310, 322, 333, 341, 345, 349, 354, 372, 374, 405, 442, 444, 450, 450, 464, 472, 506, 508, 554, 562], "ζ = 1/4*": [19, 20, 37, 38, 41, 72, 88, 90, 99, 112, 117, 119, 128, 130, 131, 134, 143, 158, 188, 192, 202, 221, 229, 236, 240, 250, 255, 255, 263, 266, 300, 304, 308, 309, 312, 320, 330, 336, 350, 353, 355, 369, 381, 403, 440, 442, 450, 450, 467, 471, 507, 507, 555, 561], "ζ = 1/2": [32, 32, 35, 35, 70, 70, 78, 78, 107, 107, 116, 116, 129, 129, 132, 132, 149, 149, 189, 189, 214, 214, 231, 231, 247, 247, 255, 255, 265, 265, 306, 306, 308, 308, 318, 318, 329, 329, 355, 355, 362, 362, 395, 395, 440, 440, 450, 450, 470, 470, 507, 507, 559, 559]}}, "density_of_states": {"bin_width_cm-1": 40, "percent_of_modes": [0, 6, 7, 12, 8, 9, 11, 10, 9, 8, 4, 7, 4, 4, 0]}, "mean_frequency_cm-1": 272, "mean_frequency_by_element_cm-1": {"Ca": 210, "Bi": 121, "Zn": 183, "O": 346}, "debye_temperature_of_the_mean_frequency_K": 523, "widest_gap_cm-1": 8, "branch_groups": [{"branches": 52, "range_cm-1": [0, 513], "kinetic_energy_percent": {"O": 54, "Ca": 23, "Bi": 12, "Zn": 12}}, {"branches": 2, "range_cm-1": [521, 562], "kinetic_energy_percent": {"O": 97}}], "zero_point_energy_meV_per_atom": 50.7, "vibrational_free_energy_meV_per_atom": {"50 K": 50, "100 K": 48, "200 K": 37, "298 K": 16, "600 K": -86, "1000 K": -279}, "vibrational_entropy_J_per_K_mol_atoms": {"50 K": 1.7, "100 K": 6.3, "200 K": 16.0, "298 K": 23.9, "600 K": 39.8, "1000 K": 52.2}, "isochoric_heat_capacity_J_per_K_mol_atoms": {"50 K": 3.7, "100 K": 10.0, "200 K": 17.9, "298 K": 21.2, "600 K": 23.9, "1000 K": 24.6}, "isochoric_specific_heat_at_298_K_J_per_g_K": 0.439, "mean_on_site_force_constant_N_per_m": {"Ca": 119, "Bi": 261, "Zn": 165, "O": 125}, "rms_displacement_along_one_axis_at_298_K_Å": {"Ca": 0.089, "Bi": 0.075, "Zn": 0.081, "O": 0.093}, "rms_displacement_along_one_axis_at_0_K_Å": {"Ca": 0.049, "Bi": 0.03, "Zn": 0.042, "O": 0.061}, "rms_displacement_by_axis_at_298_K_Å": {"Ca": {"a": 0.082, "b": 0.086, "c": 0.096}, "Bi": {"a": 0.07, "b": 0.079, "c": 0.076}, "Zn": {"a": 0.079, "b": 0.082, "c": 0.082}, "O": {"a": 0.09, "b": 0.092, "c": 0.096}}}, "structure": {"cell": {"a": 3.333, "b": 13.504, "c": 11.01}, "sites": [["Ca", "4a", 0, 0.1179, 0], ["Ca", "4a", 0, 0.1185, 0.4881], ["Bi", "4a", 0, 0.2397, 0.7281], ["Zn", "4a", 0, 0.4921, 0.2563], ["O", "4a", 0, 0.0771, 0.7059], ["O", "4a", 0, 0.2687, 0.3737], ["O", "4a", 0, 0.2795, 0.0887], ["O", "4a", 0, 0.3896, 0.6536], ["O", "4a", 0, 0.4911, 0.9326]], "relaxed_in": "r²SCAN", "starting_structure": "a calculated one from the Alexandria database"}, "ground_state": {"method": "r²SCAN", "program": "dft", "energy_above_hull_meV_per_atom": 106, "magnetic_order": "antiferromagnetic"}, "notes_on_the_results": {"notes": ["For the interpolation, each force constant is shared among its pair's periodic images, with weights that fall as the seventh power of their distance, and the shares are then adjusted to meet Born and Huang's conditions of rotational invariance and zero stress. That leaves the modes at the superlattice's own wavevectors as they were calculated.", "With so small a gap the electrons are smeared by 0.15 eV, as a metal's are, which can put some of them across it.", "The band gap in r²SCAN is too small for Born charges, so the LO–TO splitting is left out near Γ, and the top of each band of modes may be too low. So may the highest frequency, and any gap between the bands may be too wide or not be real.", "The zone's boundary is listed only where a wave doubles the cell. The softest mode there has 73% of its kinetic energy on Bi, and moves the atoms mostly along a. Bi moves furthest.", "The forces are those of its calculated antiferromagnetic order at 0 K.", "The dispersion's lines are in the reciprocal axes of the conventional cell, and run from Γ up to the wave that doubles the primitive cell. A point with * is interpolated, which is least sure for the lowest branches, and can make a real mode imaginary, or an imaginary one real. On a superlattice under 10 Å across, a low mode with * can be off by half or more, as one was in our test of HfVGe. Without the LO–TO splitting, its longitudinal modes may be too low at ζ = 0, and any interpolated point is less sure.", "The remaining notes are on the crystal's structure and ground state.", "The ground state's band edges weren't searched for again with spin–orbit coupling, so its gap with that may be too wide.", "By the formula's charges, its Bi has a partly filled s shell, so in the real crystal those ions may split into two valences, and have no moments. In our tests the lowest forms of BaBiO₃, SrBiO₃ and BiO₂ had two Bi sites and no moments."]}, "run_times": {"this_property": ["r²SCAN single point, 145 runs (spin-polarised): from 30 s (36 atoms, 96 k-points) to 6.0 min (72 atoms, 48 k-points) on 16 vCPUs, summing to 5.5 h.", "phonopy, phonon spectrum and thermal properties from given force constants (18 atoms): 3 s on 4 vCPUs (AMD EPYC).", "phonopy, phonon spectrum and thermal properties from given force constants (18 atoms): 3 s on 1 vCPU (Intel Xeon).", "phonopy, phonon density of states from given force constants (18 atoms): 1 s on 1 vCPU (Intel Xeon).", "phonopy, phonon dispersion from given force constants (18 atoms): 1 s on 1 vCPU (Intel Xeon).", "Together these used 87 vCPU-hours."]}}